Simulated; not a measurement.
{"formula": "Ca5(BO3)3F", "space_group": "Cm", "property": "point defect", "of": {"defect": "Ca vacancy", "site": ["Ca", "4b", 0.112, 0.3824, 0.2933]}, "method": {"name": "HSE06 supercell at one k-point, with the atoms held where r²SCAN left them after a search in PBEsol, and corrected for its size", "program": "VASP 6.6.1, with our DFT code for the band gap and the permittivities, and pydefect 0.10.1 for the correction", "known_error": "This sort of defect wasn't checked systematically, but donors' levels deeper than 0.1 eV were 0.3 eV from measured ones on average, and anion vacancies' 0.5 eV; it binds localised holes less deeply than our study in r²SCAN, by up to 2 eV in the widest gaps."}, "notes": ["Each charge's spin was chosen at a k-point that splits degenerate levels, and in PBEsol unless another came close there, so a higher one may be the true one. Only the nearest neighbours are listed, so longer bonds may be left out.", "The remaining notes are on the crystal's structure and ground state.", "The gap in r²SCAN is typically 20 to 30% too narrow, by our tests."], "caution": "Some of these results are doubtful; see the notes after them.", "structure": {"cell": {"a": 8.122, "b": 16.041, "c": 3.534, "beta": 100.77}, "sites": [["Ca", "2a", 0, 0, 0], ["Ca", "4b", 0.112, 0.3824, 0.2933], ["Ca", "4b", 0.235, 0.1783, 0.6357], ["B", "2a", 0.3542, 0, 0.6758], ["B", "4b", 0.4194, 0.304, 0.0495], ["O", "2a", 0.1822, 0, 0.5869], ["O", "4b", 0.0569, 0.1453, 0.06], ["O", "4b", 0.2639, 0.3272, 0.8476], ["O", "4b", 0.4321, 0.2282, 0.2368], ["O", "4b", 0.4413, 0.0742, 0.7212], ["F", "2a", 0.7952, 0, 0.3928]], "relaxed_in": "r²SCAN", "starting_structure": "a measured one from the Crystallography Open Database"}, "values": {"host_band_gap_eV": 6.04, "stable_charges": [2, 1, -2], "transition_levels": [{"charges": "+2/+1", "above_valence_band_eV": 0.07, "below_conduction_band_eV": 5.97}, {"charges": "+1/-2", "above_valence_band_eV": 1.19, "below_conduction_band_eV": 4.85}]}, "ground_state": {"method": "r²SCAN", "program": "our DFT code", "energy_above_hull_meV_per_atom": 4, "magnetic_order": "none"}, "notes_on_the_results": {"notes": ["Charges from +2 to −2 were calculated, in a supercell of 72 atoms whose images lie 9.7 Å apart. There, at one mean-value k-point, away from Γ, VASP relaxed 44 defect structures with PBEsol, and then, with r²SCAN, the best at each charge that the defect held. A relaxation stops, often at its first step in the second functional, once it is predicted to gain under 4 meV more in the first or 8 meV in the second, and that gain is counted. One that runs out of steps may have up to 50 meV left. The size correction (after Kumagai and Oba) uses a static permittivity of 7.2 to 14.9 by axis. Of three sites it is on the one that is lowest at a charge of −2, by 0.18 and 0.26 eV in PBEsol. Its other charges were started only there, and on another site its levels may differ.", "VASP then ran HSE06 on five of the defect's structures and on the perfect cell, with the atoms held. Those are the states that were stable in r²SCAN or might become so, and the hybrid hasn't tested any other charge. The valence-band top is the perfect cell's highest level, moved by r²SCAN's step from its k-point to the true top, and the gap of 6.0 eV is HSE06's by our DFT code.", "As the Fermi level rises through the gap, the defect's charge goes from +2 to +1, then −2. (+2/+1) lies 0.07 eV above the valence-band top and 5.97 eV below the conduction-band bottom. (+1/−2) lies 1.19 eV above the valence-band top and 4.85 eV below the conduction-band bottom. It takes more than one electron at once (negative U), and there the charge 0 lies 0.55 eV higher and −1 lies 0.16 eV higher.", "Counting from the valence-band top, the study from r²SCAN's energies, in the same gap, has (+2/+1) at 0.12 eV; (+1/−1) unsettled at 0.70 eV; (−1/−2) at 1.93 eV. That study's energy at a charge of −1 isn't plain r²SCAN's, whose self-interaction tends to spread a carrier. The trapped hole's energy is taken from its orbital, as calculated in the same structure without that carrier. Not all of that study's levels are settled.", "At a charge of −2, its 5 nearest O (at first 2.28 to 2.35 Å away) move by 0.2 to 0.6 Å outwards, and its nearest F (at first 2.39 Å away) moves about 0.25 Å outwards. At a charge of +1, with one unpaired electron and 69% of the atoms' spin on one O, one O atom nearby moves 1.9 Å, and then has 1 O at 1.35 Å, while one other O atom moves 1.0 Å. At a charge of +2, with two unpaired electrons and 96% of the atoms' spin on two O, one O atom nearby moves 1.8 Å towards the site, and then has 1 O at 1.23 Å, while one other O atom moves 1.0 Å.", "At a charge of +2, HSE06 leaves a force of 1.9 eV/Å, net of any in the perfect cell, on an atom, so that state might gain up to some tenths of an eV by relaxing. With self-interaction taken out, the study in r²SCAN traps a hole 1.93 eV from the valence-band top, at a charge of −1. Methods can differ by half an eV or more on such a carrier, even on one structure.", "At a charge of 0 at least one starting structure didn't settle, or rearranged the whole cell, and is left out. At a charge of 0 or above, the vacancy's holes can bond the anions around it in many ways. So further starting structures brought those anions together, or moved one towards the empty site. The most promising new structures, if any, were also relaxed in r²SCAN, and count where it finds them clearly lower. A still lower one isn't ruled out. That near the valence-band top, and at so high a charge, (+2/+1) may not lie in the gap at all, given the error of the correction for the cell's size.", "In the study in r²SCAN, the last hole at a charge of +2 is bound hardly more deeply, if at all, than one that traps itself in the perfect crystal, which gains 1.04 eV with its self-interaction avoided. So it may belong or pass to the host, and that charge may not be stable. HSE06 often makes so wide a gap too narrow, by a few tenths of an eV or, in the widest, by over 2 eV, so levels may lie further from one edge or both than is given, and one just inside the true gap may be missed."]}, "run_times": {"this_property": ["Our DFT code, r²SCAN single point (18 atoms, 48 k-points): 20 s on 4 vCPUs (Intel Xeon).", "Our DFT code, HSE06 single point with band energies (18 atoms, 24 k-points, bands at 1 k-point): 33 s on 16 vCPUs (AMD EPYC).", "Our DFT code, r²SCAN single point with band energies (18 atoms, 81 k-points, bands at 4 k-points): 35 s on 4 vCPUs (Intel Xeon).", "Our DFT code, r²SCAN DFPT Γ-point phonons, permittivity and Born charges with their ground state (18 atoms, 48 k-points, further k-points of its own for the field's response): 5 s on one H100 GPU.", "pydefect, finite-size charge corrections, 46 runs: 2 to 4 s each on 4 vCPUs, summing to 1.8 min.", "Its runs, timed or not, include those on the perfect crystal, and the semilocal search for the defect's structures."]}}